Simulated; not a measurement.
{"film": "amorphous InGaZnO₄ of low density (5.53 g/cm³)", "defect": "one added H", "method": "Plane-wave PAW DFT in VASP 6.6.1, with the potentials In_d, Ga_d_GW, Zn, O and H, at 450 eV, in a periodic amorphous cell of about 72 metal atoms, made self-consistent at the one k-point (¼, ¼, ¼). Each run begins with a rough one in PBEsol, which in a charged cell gives a BRMIX warning, as it starts from neutral atoms. Every run is a single point at a structure that r²SCAN relaxed in our DFT code, in a cell that a learned potential had quenched. A defect's structure is a minimum from a search about one site. It needn't be the lowest there, nor its charge the stable one. The cell has one defect for about 100 O, and a uniform background cancels any charge. Its O are matched to the perfect film's by the least movement, which also names any vacant site, and a distance from the defect is from the nearest of that site and its H. r²SCAN and LAK are meta-GGAs, and HSE06 is a screened hybrid. A hyperfine coupling, as ESR or ENDOR sees it, is between the cell's one unpaired electron and a nucleus, with the atoms at rest, scalar relativity and no spin–orbit coupling. It has an isotropic (Fermi contact) part and a dipolar one, and its principal values include both. The core's polarisation is included for O, and left out for the metals. The nuclear g-factors are 5.586 for ¹H, −0.758 for ¹⁷O, 1.231 for ¹¹⁵In, 1.344 for ⁶⁹Ga and 0.350 for ⁶⁷Zn, from PySCF's table. An atom's spin is that within its own sphere, so the atoms' spins add up to less than one, and H's small sphere holds only about 37% of a neutral H atom's. The spread is the share of the atoms over which the spin lies, by the participation ratio of their spins' sizes. The pattern's standard deviation is that in field of all the ESR lines together, resolved splittings included, from the couplings of all the cell's In, Ga and H, taken as those isotopes, over all directions, at a g of 2 and in a much greater field. It isn't one line's width, and where one nucleus gives most of it, ESR may see separate lines. In, Ga and Zn count as bonded to O within 2.65, 2.35 and 2.5 Å, and to H within 2.45, 2.2 and 2.25, and H to O within 1.3.", "film's_making": "The film is modelled by 8 cubic, periodic and stoichiometric cells of 168 atoms, with no surface and no hydrogen of their own. A learned potential cooled each from a melt, at 10 K/ps from 1,900 to 700 K, in a swollen box that it then released, which left it less dense, with wider voids. r²SCAN relaxed the cells to zero pressure, though a cube keeps a shear stress of about 1 GPa, and aged them: it put a vacancy (neutral, and +2) or a proton at each O, or a hydride beside each metal atom, relaxed, undid that and relaxed again, and kept any form that was over 0.04 eV lower with no O–O or metal–metal bond. A wider search can still find lower ones. A sputtered or ALD film isn't made so, and its structure may differ.", "known_errors": "Such a form is almost never the stable one, and many sites have none. Of about 2,100, 99% lay over the mean of the two neighbouring charges in HSE06, and a neutral H atom by 1.7 to 3.2 eV. In eight small radicals in r²SCAN, each element's largest principal values were on average within 3% of those of PySCF with all electrons. In another, whose spin lies in a p orbital of O, r²SCAN's isotropic part there was 50% too large, and HSE06's 4%. At a Zn with spin in its d shell, the core's term that is left out can exceed the isotropic coupling. In six defects' cells in r²SCAN, four k-points moved the largest isotropic coupling by at most 3%, though in three the gap closed, so a larger cell, which wasn't tried, might not hold the electron so. LAK's and HSE06's values are at r²SCAN's structure, and would differ at their own. No second code has repeated a film.", "lab_check": "Against the largest principal values at ten nuclei, of interstitial Zn in ZnSe, H in CaF₂, muonium in MgO and the radicals ZnH, GaO and InO, HSE06's median miss was 5%, with eight within 30%, which passes our bars of 15% and three quarters. r²SCAN's was 5%, and LAK's 6%. But the only Ga and In among them, in GaO and InO, were 46 and 68% too small in HSE06, 30 and 44% in r²SCAN, and 10 and 12% in LAK. We found no measured coupling of a vacancy, or in a film.", "series": "Hyperfine couplings: added H atoms in amorphous InGaZnO₄ of low density (5.53 g/cm³)", "cell": {"name": "cell 2, site 81", "atoms_with_no_defect": "In24 Ga24 Zn24 O96", "side_Å": 12.94, "film's_density_g/cm³": 5.53}, "charge": "0", "hydrogen_is": "H on metal", "atoms_within_4_Å_of_the_defect_or_described_below,_by_their_numbers_in_this_cell,_xyz_in_Å": "H 168: 0.00 0.00 0.00; Zn 62: -0.97 1.44 0.42; O 139: 0.34 1.09 1.81; O 95: -0.32 -1.89 -1.18; In 15: -0.86 -0.08 -2.28; Zn 50: 2.10 0.47 1.34; O 124: -2.06 1.12 -1.10; O 130: 2.52 1.25 -0.55; In 18: 0.70 -2.70 0.77; O 81: 0.69 1.31 -2.59; O 108: 2.17 -1.43 1.50; Ga 35: 1.38 2.52 -1.32; O 77: -0.07 3.17 -0.28; O 109: -1.11 -2.44 1.73; O 154: -2.34 0.74 2.12; Zn 55: -2.30 -1.14 2.31; Ga 32: -0.83 1.27 3.20; Zn 67: 1.26 -2.49 -2.36; Ga 30: -1.70 -3.18 -1.06; O 156: -3.19 -2.29 -0.45; In 10: -3.91 2.01 -1.60", "electrons": "one fewer than O²⁻, OH⁻, H⁻ and H₂ need, as with a neutral H atom or a hole on O", "spin's_spread": {"r²SCAN": 0.028, "LAK": 0.028, "HSE06": 0.026}, "atom_with_the_most_spin_in_its_sphere": {"r²SCAN": "H 168", "LAK": "H 168", "HSE06": "H 168"}, "nuclei,_which_are_any_H_and_the_atoms_with_the_most_spin_or_contact_density": [{"nucleus": "¹H of atom 168", "neighbours_(and_how_many_O_each_metal_has)": "Zn at 1.79 Å (4 O), In at 2.43 Å (5 O); nearest O at 2.14 and 2.25 Å", "spin_in_s,_p_and_d": {"r²SCAN": "0.261 0.001 0.000", "LAK": "0.262 0.001 0.000", "HSE06": "0.274 0.000 0.000"}, "isotropic_coupling_MHz": {"r²SCAN": 1009, "LAK": 1004, "HSE06": 1041}, "principal_values_MHz": {"r²SCAN": [1004, 1010, 1013], "LAK": [999, 1005, 1008], "HSE06": [1035, 1042, 1045]}}, {"nucleus": "¹⁷O of atom 139", "neighbours_(and_how_many_O_each_metal_has)": "Ga at 1.83 Å (4 O), Zn at 1.93 Å (4 O), Zn at 1.95 Å (4 O); H at 2.14 Å", "from_the_defect_Å": 2.14, "in_the_perfect_film": "Ga at 1.82 Å (4 O), Zn at 1.91 Å (4 O), Zn at 1.91 Å (4 O)", "moved_from_there_Å": 0.28, "spin_in_s,_p_and_d": {"r²SCAN": "0.010 0.167 0.000", "LAK": "0.010 0.182 0.000", "HSE06": "0.010 0.165 0.000"}, "isotropic_coupling_MHz": {"r²SCAN": -81, "LAK": -88, "HSE06": -77}, "principal_values_MHz": {"r²SCAN": [-48, -49, -145], "LAK": [-56, -56, -154], "HSE06": [-44, -45, -141]}}, {"nucleus": "¹⁷O of atom 95", "neighbours_(and_how_many_O_each_metal_has)": "Ga at 1.89 Å (4 O), Zn at 2.07 Å (5 O), In at 2.18 Å (5 O), In at 2.34 Å (6 O); H at 2.25 Å", "from_the_defect_Å": 2.25, "in_the_perfect_film": "Ga at 1.90 Å (4 O), Zn at 2.08 Å (5 O), In at 2.17 Å (5 O), In at 2.33 Å (6 O)", "moved_from_there_Å": 0.07, "spin_in_s,_p_and_d": {"r²SCAN": "0.006 0.066 0.000", "LAK": "0.006 0.070 0.000", "HSE06": "0.006 0.061 0.000"}, "isotropic_coupling_MHz": {"r²SCAN": -49.9, "LAK": -54.3, "HSE06": -48.0}, "principal_values_MHz": {"r²SCAN": [-36.8, -37.0, -75.8], "LAK": [-41.4, -41.7, -79.8], "HSE06": [-35.6, -35.8, -72.5]}}, {"nucleus": "⁶⁷Zn of atom 62", "neighbours": "O at 1.89, 1.95, 2.07 and 2.30 Å; H at 1.79 Å; nearest metal Ga at 2.79 Å", "from_the_defect_Å": 1.79, "in_the_perfect_film": "O at 1.87, 1.91, 2.05 and 2.31 Å; nearest metal Ga at 2.75 Å", "moved_from_there_Å": 0.11, "spin_in_s,_p_and_d": {"r²SCAN": "-0.015 0.009 0.063", "LAK": "-0.017 0.006 0.066", "HSE06": "-0.014 0.011 0.054"}, "isotropic_coupling_MHz": {"r²SCAN": -71.5, "LAK": -72.6, "HSE06": -67.2}, "principal_values_MHz": {"r²SCAN": [-59.5, -67.4, -87.6], "LAK": [-60.6, -68.0, -89.1], "HSE06": [-54.8, -65.1, -81.8]}}, {"nucleus": "¹¹⁵In of atom 10", "neighbours": "O at 2.07, 2.10, 2.11, 2.16, 2.20 and 2.48 Å; nearest metal Ga at 3.00 Å", "from_the_defect_Å": 4.68, "in_the_perfect_film": "O at 2.07, 2.10, 2.13, 2.16, 2.21 and 2.49 Å; nearest metal Ga at 3.01 Å", "moved_from_there_Å": 0.02, "spin_in_s,_p_and_d": {"r²SCAN": "0.001 0.004 0.002", "LAK": "0.001 0.004 0.002", "HSE06": "0.001 0.004 0.002"}, "isotropic_coupling_MHz": {"r²SCAN": 12.8, "LAK": 15.3, "HSE06": 11.0}, "principal_values_MHz": {"r²SCAN": [7.1, 7.8, 23.4], "LAK": [9.8, 10.4, 25.9], "HSE06": [5.8, 6.2, 21.1]}}, {"nucleus": "¹¹⁵In of atom 15", "neighbours": "O at 2.07, 2.11, 2.12, 2.18 and 2.24 Å; H at 2.43 Å; nearest metal Zn at 3.05 Å", "from_the_defect_Å": 2.43, "in_the_perfect_film": "O at 2.06, 2.10, 2.11, 2.17 and 2.23 Å; nearest metal Zn at 3.05 Å", "moved_from_there_Å": 0.03, "spin_in_s,_p_and_d": {"r²SCAN": "-0.004 -0.004 0.002", "LAK": "-0.004 -0.004 0.002", "HSE06": "-0.004 -0.003 0.002"}, "isotropic_coupling_MHz": {"r²SCAN": -108, "LAK": -106, "HSE06": -113}, "principal_values_MHz": {"r²SCAN": [-104, -109, -110], "LAK": [-101, -107, -109], "HSE06": [-109, -115, -116]}}, {"nucleus": "⁶⁷Zn of atom 50", "neighbours": "O at 1.91, 1.91, 1.93 and 2.09 Å; nearest metal Zn at 2.87 Å", "from_the_defect_Å": 2.53, "in_the_perfect_film": "O at 1.91, 1.91, 1.91 and 2.09 Å; nearest metal Zn at 2.87 Å", "moved_from_there_Å": 0.03, "spin_in_s,_p_and_d": {"r²SCAN": "-0.002 -0.002 0.002", "LAK": "-0.002 -0.003 0.002", "HSE06": "-0.002 -0.002 0.001"}, "isotropic_coupling_MHz": {"r²SCAN": -8.2, "LAK": -8.9, "HSE06": -7.7}, "principal_values_MHz": {"r²SCAN": [-7.6, -8.2, -8.6], "LAK": [-8.3, -9.0, -9.4], "HSE06": [-7.3, -7.8, -8.0]}}, {"nucleus": "¹¹⁵In of atom 18", "neighbours": "O at 2.06, 2.08, 2.12, 2.21, 2.34 and 2.44 Å; nearest metal Ga at 3.06 Å", "from_the_defect_Å": 2.89, "in_the_perfect_film": "O at 2.06, 2.07, 2.13, 2.21, 2.33 and 2.46 Å; nearest metal Ga at 3.05 Å", "moved_from_there_Å": 0.03, "spin_in_s,_p_and_d": {"r²SCAN": "-0.001 -0.001 0.000", "LAK": "-0.001 -0.001 0.000", "HSE06": "-0.001 -0.001 0.000"}, "isotropic_coupling_MHz": {"r²SCAN": -24.6, "LAK": -21.9, "HSE06": -25.2}, "principal_values_MHz": {"r²SCAN": [-23.9, -24.2, -25.8], "LAK": [-21.0, -21.3, -23.3], "HSE06": [-24.5, -24.8, -26.3]}}], "ESR_pattern's_standard_deviation_mT": {"whole": {"r²SCAN": 21.4, "LAK": 21.2, "HSE06": 22.1}, "without_the_nucleus_that_adds_most": {"r²SCAN": 11.5, "LAK": 11.3, "HSE06": 12.0}}, "run_times": ["r²SCAN single point with spin, and hyperfine couplings, in VASP (169 atoms): 2,386 s on 16 vCPUs (AMD EPYC).", "LAK single point with spin, and hyperfine couplings, in VASP (169 atoms): 1,934 s on 16 vCPUs (Intel Xeon).", "HSE06 single point with spin, and hyperfine couplings, in VASP (169 atoms): 6,116 s on 32 vCPUs (Intel Xeon)."]}